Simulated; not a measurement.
{"formula": "Ba2NCl", "space_group": "R-3m", "property": "surface energy and band edges", "of": {"face": "(1 0 -1 1)", "termination": "half a plane of Cl, with Ba at 0.81 Å beneath it as cut"}, "method": {"name": "r²SCAN+rVV10 on a slab, with HSE06 for the band edges that are marked so", "program": "dft", "known_error": "In our tests on ten faces, ionisation energies were on average 0.4 eV off in HSE06 and 0.8 in r²SCAN, and up to 1.1 and 1.7 too low (MgO), and seven faces' affinities 0.3 and 0.4 eV off on average, and up to 0.9 and 1.2; the surface energy is untested."}, "notes": ["The cut leaves half of one plane on each side, and a face that ends in a whole plane can have very different values.", "The cut breaks 9.6 Ba–Cl (3.30 Å) and 6.4 Ba–N (2.78 Å) bonds per nm², for the two new faces together.", "The slab is bare and stoichiometric. A learned potential (PET-OMat) chose its cut and starting positions, from which r²SCAN+rVV10 relaxed it, with its middle held. A reconstruction may have been missed.", "The remaining notes are on the crystal's structure and ground state.", "The gap in r²SCAN+rVV10 is typically 20 to 30% too narrow, by our tests."], "values": {"surface_energy_J_per_m2": 0.55, "ionisation_energy_eV": 2.58, "electron_affinity_eV": 1.42, "ionisation_energy_hse06_eV": 2.93, "electron_affinity_hse06_eV": 1.04, "gap_at_face_eV": 1.17, "tensile_surface_stress_averaged_over_directions_N_per_m": 1.0, "outer_atoms_move_out_from_slab_middle_A": {"Cl": -0.03}}, "structure": {"cell": {"a": 4.075, "c": 22.747}, "sites": [["Ba", "6c", 0, 0, 0.2686], ["N", "3a", 0, 0, 0], ["Cl", "3b", 0, 0, 0.5]], "relaxed_in": "r²SCAN+rVV10", "starting_structure": "a calculated one from the Materials Project", "slab": {"atoms": 48, "thickness_A": 20.9, "surface_cell": {"a": 7.94, "b": 8.15, "gamma": 75.1}}}, "ground_state": {"method": "r²SCAN+rVV10", "program": "dft", "energy_above_hull_meV_per_atom": 0, "magnetic_order": "none"}, "run_times": {"this_property": ["The learned potential PET-OMat, first guess at the structure, which DFT may not use (4 atoms): 11 s on 4 vCPUs (AMD EPYC).", "The learned potential PET-OMat, screening and relaxations of candidate slabs, 3 runs (at most 128 atoms): from 38 s (1 face) to 2.5 min (13 faces) on 16 vCPUs, summing to 4.0 min.", "r²SCAN+rVV10 relaxation in a fixed cell, 6 runs (cell with vacuum, 5 steps): from 13 s (16 atoms, 12 k-points) to 37 s (48 atoms, 6 k-points) on 16 vCPUs (AMD EPYC), summing to 2.2 min.", "r²SCAN+rVV10 single point, 7 runs: from 10 s (4 atoms, 135 k-points) to 27 s (20 atoms, 15 k-points, cell with vacuum) on 4 vCPUs (AMD EPYC), summing to 1.8 min.", "r²SCAN+rVV10 single point, 5 runs (cell with vacuum): from 11 s (24 atoms, 15 k-points) to 26 s (48 atoms, 9 k-points) on 16 vCPUs (AMD EPYC), summing to 84 s.", "r²SCAN+rVV10 single point with band energies, 3 runs (cell with vacuum): from 23 s (24 atoms, 15 k-points, bands at 26 k-points) to 58 s (48 atoms, 9 k-points, bands at 20 k-points) on 16 vCPUs (AMD EPYC), summing to 1.8 min.", "r²SCAN+rVV10 single point with band energies, 2 runs (4 atoms, bands at 1 k-point): 5 s (64 k-points) and 6 s (196 k-points) on 4 vCPUs (AMD EPYC).", "HSE06 single point with band energies (4 atoms, 196 k-points, bands at 1 k-point): 11 s on 16 vCPUs (AMD EPYC).", "HSE06 single point, 3 runs (cell with vacuum): from 20 s (16 atoms, 6 k-points) to 51 s (32 atoms, 4 k-points) on 16 vCPUs (AMD EPYC), summing to 93 s.", "Together these used 3.1 vCPU-hours.", "These runs were for 3 cuts of its faces together."]}}